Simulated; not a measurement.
{"formula": "SrNiPt", "space_group": "P6_3/mmc", "property": "optical response and colour of a metal", "method": {"name": "r²SCAN", "program": "dft", "known_error": "In our tests on 21 metals, its reflectance near 633 nm missed the measured one by 4 percentage points in the median, but by 19 to 28 in copper, TiN and AuAl₂, and in an earlier test by 38 in VN."}, "notes": ["The spectrum is that of independent particles, without local fields or spin–orbit coupling. The free electrons' damping isn't calculated, but taken as 0.1 eV. The transitions between bands are smeared by 0.1 eV, and their lifetimes, which would smooth peaks and dips, are left out.", "A reflectance is a flat surface's at normal incidence, and the colour is that of its mirror reflection in daylight. They and ε are means over polarisations. The film is free-standing and has that mean ε, and the sunlight is AM1.5G. The sphere is far smaller than the wavelength, and a value for a range is a mean over photon energy.", "The lowest plasmon is taken as the first energy at which ε₁ rises through zero with an ε₂ under 2, or under 5 if that zero is sharp. The strongest peak of energy loss can lie far higher. Over 8 eV ε₁ often grazes zero, so the plasmon can be many eV wide, and another zero could have counted. Its energy hasn't been tested against measurement."], "values": {"unscreened_plasma_energy_of_free_electrons_eV": 2.07, "least_unscreened_plasma_energy_over_polarisations_eV": 2.01, "polarisation_of_plasmon_and_onset": "none, as they are those of the mean ε", "lowest_plasmon_eV": 8.48, "interband_onset_eV": null, "reflectance_percent": {"450 nm": 49, "550 nm": 47, "633 nm": 47, "650 nm": 48}, "permittivity_at_633_nm": {"ε1": 3.7, "ε2": 18}, "interband_ε2": {"0.5 eV": 9.6, "0.75 eV": 16, "1 eV": 22, "1.25 eV": 21, "1.5 eV": 24, "2 eV": 17, "3 eV": 12, "5 eV": 5.4}, "colour_CIELAB": {"L*": 74, "a*": 1, "b*": -2, "C*": 2}, "sunlight_absorbed_by_an_opaque_piece_percent": 52, "daylight_through_a_10_nm_film_percent": 27, "width_of_hyperbolic_range_eV": 0.0, "absorption_of_a_small_sphere_in_water_um2_per_um3": {"400 to 700 nm": 12, "700 to 1350 nm": 4.2}, "mean_interband_ε2_from_800_to_2500_nm": 19}, "structure": {"cell": {"a": 4.142, "c": 8.728}, "sites": [["Sr", "2a", 0, 0, 0], ["Ni", "2c", "1/3", "2/3", 0.25], ["Pt", "2d", "1/3", "2/3", 0.75]], "relaxed_in": "r²SCAN", "starting_structure": "a calculated one from the Alexandria database"}, "ground_state": {"method": "r²SCAN", "program": "dft", "energy_above_hull_meV_per_atom": 96, "magnetic_order": "none"}, "notes_on_the_results": {"notes": ["The free electrons' plasma energy is 2.07 eV (2.1 across c and 2.0 along c). The mean ε₁ first rises through zero at 0.43 eV, but with an ε₂ of 17 that is too damped to count as a plasmon. The lowest zero that is sharp, or has little loss, is the plasmon at 8.48 eV. By axis, the lowest plasmons are: none under 8 eV (a zero at 0.41 eV is too damped) across c and 7.29 eV (a zero at 0.49 eV is too damped) along c.", "Up to 8 eV, the mean ε₂ of the transitions between bands has a local peak of 24 at 1.5 eV. It is already over 1 at 0.3 eV, the lowest energy that is looked at, so no onset is given. A clear window, in which it stays under 1 just above the plasmon, is looked for only where the plasmon lies under 5 eV.", "At 633 nm, by axis, ε is 1.7 + 23i across c and 7.7 + 7.0i along c. Depending on the polarisation, it reflects 55% across c and 31% along c, a contrast of 24 points.", "The absorption of a small sphere of it in water has no strong, clear peak between 0.5 and 5 eV, but rises to 91 μm² per μm³ by 5 eV. The sphere's plasmon needs ε₁ near −3.5 and a small ε₂.", "From 2.48 eV to 4.45 eV, ε₁ is negative for one polarisation and positive for another, and that is the widest of several such stretches. But to count as hyperbolic it has to be larger in size than ε₂ in both, and no such range is 0.05 eV wide. Within that stretch it comes nearest at 3.08 eV, where ε is −6.3 + 13i across c and 8.4 + 7.6i along c."]}, "run_times": {"this_property": ["r²SCAN single point with independent-particle optics (6 atoms, 605 k-points, 115 bands, k·p interpolation between the k-points): 1.8 min on 4 vCPUs (Intel Xeon)."]}}